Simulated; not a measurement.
{"material": "amorphous SiO₂/largely crystalline HfO₂ with an oxide layer of 50% Mo and 50% Zr", "family": "dipole layers between amorphous silica and largely crystalline hafnia", "design": {"dopant": "Zr", "codopant": "Mo", "share": 50}, "added_cations_1e14_per_cm2": {"Mo": 3.63, "Zr": 3.63}, "method": "Learned potentials made this structure. NEP89 quenched the two films, and PET-MAD relaxed them, and then, with every mass set to 25 u, melted the middle of the stack at 5000 K, held it at 3200 K for 4.5 ps, cooled it to 1400 K in 9 ps and then to 100 K, and relaxed it. r²SCAN at 500 eV (PAW, Γ point, dipole correction) then relaxed it for up to 12 steps, towards 0.12 eV/Å. Atoms tagged 0 stayed where the potentials put them, and those tagged 2 moved as one body. The undoped stacks' and crystalline oxides' values were calculated beforehand in the DFT code, with the same PAW files. A threshold shift is the vacuum step of a blank, which is the same stack with a layer of HfO₂, less this stack's.", "check_against_measurements": "This method missed its check: for six elements, differences between mean shifts were 0.32 V off, where 0.25 was allowed and predicting no change gives 0.44. That supports a large change's direction, and not its size. The other quantities are unchecked. No measured shift was compared for Mo. No measured shift was compared for Zr.", "limits": "There is no silicon channel, gate metal or fixed charge, and the layer was put at the interface by hand. The potentials have no explicit long-range electrostatics. PET-MAD's energies favour large dipoles more than r²SCAN's do, so it probably exaggerates differences between layers. The slab's free faces can set its gap. The melt's height is fixed by an assumed volume for each oxide, which the added thickness mostly repeats.", "note": "This is one small glass. Its step scatters from glass to glass by 0.6 to 1.2 V, depending on the layer, so only the mean of many is a prediction. A state's shares are as the DFT code divides it among the atoms, and another division would give other shares.", "zero_of_the_shifts": "The blank only adds HfO₂ to HfO₂, which should shift nothing, yet its vacuum step lies 0.26 ± 0.05 V from that of the stack with no layer, for an unknown cause. So the zero of these shifts is unsure by about that much, and those from the blank were mostly more negative than the measured ones. This layer's mean shift is negative from the blank and positive from the stack with no layer, so the calculation doesn't show which way it moves a threshold.", "threshold_shift_of_all_cells_V": {"mean": -0.153, "standard_error": 0.071, "cells": 123, "mean_from_the_stack_with_no_layer": 0.115}, "r2SCAN": {"vacuum_step_hafnia_less_silica_eV": -0.589, "slab_gap_eV": 1.45, "highest_filled_state_shares": {"Si": 0.0, "O": 0.95, "Hf": 0.05, "Mo": 0.0, "Zr": 0.0}, "lowest_empty_state_shares": {"Si": 0.01, "O": 0.37, "Hf": 0.0, "Mo": 0.6, "Zr": 0.02}, "threshold_shift_V": -0.919, "largest_force_left_eV_per_angstrom": 0.071, "dopants": {"Mo": {"effective_coordination_number": 4.2, "oxygen_bond_angstrom": 1.799, "share_of_its_oxygens_on_Si": 0.17, "share_of_its_oxygens_on_Hf": 0.39}, "Zr": {"effective_coordination_number": 5.38, "oxygen_bond_angstrom": 2.077, "share_of_its_oxygens_on_Si": 0.24, "share_of_its_oxygens_on_Hf": 0.67}}, "Si_O_Si_bridges": 43, "oxygens_on_one_Si": 10, "O_O_bonds": 0}, "structure_from_the_learned_potentials": {"cell_angstrom": [10.5, 10.5, 30.0], "elements": "Si O O O O O O Si O Si O O Si O Si Si O O O O O O O Si O Si Si Si O Si O O Si O Si O O O Si Si O O O O O O Si Si O O O O O O Si Si O O O O O Si Si O O O O Si O Si O Si O Hf Hf O Hf Hf Hf O O Hf Hf O O Hf Hf O Hf O O O O O O O Hf O Hf Hf O O O Hf O O O O O O Hf O O Hf O O O Hf O O O Hf O O O Hf O Hf O O O O O O O Hf Hf O Hf Hf O O O O O O O O O O Mo O O O O O O O O Zr Zr Mo O O Mo O O Zr O Mo O Zr", "tags": "0001010101010001011001101010100111000001011010011110001100101100101111101222212122212212112121222111122122112211111112222221122111212121122121111111111111111111111111111111", "positions_angstrom": [[4.192, 7.309, 6.245], [10.113, 2.678, 6.921], [5.676, 0.878, 5.123], [2.507, 6.06, 10.544], [7.445, 2.252, 6.629], [4.307, 0.163, 11.493], [2.158, 2.069, 6.4], [3.623, 9.196, 11.123], [2.629, 6.923, 6.018], [5.135, 0.115, 12.882], [1.363, 6.406, 8.346], [3.216, 8.544, 12.561], [7.486, 5.762, 8.58], [6.693, 7.176, 8.467], [5.198, 10.013, 5.942], [8.775, 0.238, 9.733], [8.448, 8.192, 6.379], [7.935, 5.6, 10.137], [10.272, 7.116, 10.239], [10.499, 6.681, 5.978], [5.989, 3.708, 5.256], [3.586, 3.494, 10.148], [2.216, 9.565, 10.395], [3.377, 1.341, 7.196], [8.697, 9.286, 13.349], [1.363, 6.176, 6.718], [9.373, 3.234, 14.641], [5.959, 2.256, 6.006], [6.18, 9.381, 12.707], [1.162, 3.162, 7.082], [6.44, 9.789, 6.964], [9.268, 6.076, 12.383], [0.994, 6.071, 9.912], [10.314, 0.033, 10.166], [8.837, 1.728, 7.226], [5.156, 6.067, 5.886], [8.263, 9.516, 8.782], [6.666, 4.734, 7.626], [5.213, 7.354, 9.083], [10.451, 4.968, 12.396], [4.788, 8.552, 5.339], [4.623, 10.26, 16.916], [4.929, 5.834, 9.711], [4.737, 2.256, 7.106], [4.075, 0.04, 14.13], [1.644, 3.34, 8.637], [6.424, 5.077, 6.032], [7.697, 9.341, 12.101], [7.898, 0.13, 11.099], [2.615, 8.118, 15.523], [9.86, 3.696, 13.17], [8.926, 6.031, 7.896], [8.643, 1.626, 8.834], [3.774, 10.405, 6.612], [6.807, 1.447, 14.662], [8.832, 6.724, 10.959], [4.245, 7.67, 7.843], [7.83, 5.786, 5.531], [4.737, 8.397, 10.232], [1.404, 4.589, 6.395], [1.216, 5.44, 13.36], [1.174, 0.175, 11.011], [8.938, 6.659, 6.386], [8.978, 0.225, 6.614], [1.063, 10.47, 12.613], [2.813, 1.052, 8.693], [0.425, 4.765, 10.838], [2.484, 2.388, 9.641], [1.694, 1.726, 10.864], [3.795, 5.061, 10.57], [7.889, 7.997, 11.201], [8.029, 9.513, 7.172], [7.23, 6.284, 18.028], [9.576, 1.424, 24.45], [4.328, 9.257, 23.349], [0.829, 7.818, 24.873], [6.077, 1.422, 24.45], [9.518, 5.66, 20.767], [9.576, 6.673, 24.449], [4.326, 9.546, 21.245], [2.578, 8.14, 23.056], [7.826, 9.26, 23.352], [2.577, 6.67, 24.446], [4.05, 4.053, 21.186], [0.824, 5.377, 24.816], [0.827, 4.006, 23.347], [0.791, 8.253, 19.398], [7.822, 5.38, 24.822], [9.52, 0.445, 20.796], [1.037, 1.488, 20.66], [7.828, 2.572, 24.876], [8.628, 7.018, 15.615], [6.077, 2.892, 23.061], [8.908, 1.178, 16.945], [7.828, 7.821, 24.877], [4.326, 7.818, 24.875], [7.825, 4.01, 23.35], [0.777, 4.213, 21.167], [7.725, 3.042, 19.71], [4.358, 3.069, 19.287], [6.246, 9.554, 19.116], [2.577, 2.89, 23.055], [4.325, 2.569, 24.875], [2.636, 0.127, 20.766], [7.822, 0.13, 24.825], [9.565, 0.171, 22.865], [5.898, 1.891, 15.938], [3.648, 2.27, 17.63], [0.829, 2.568, 24.874], [2.572, 0.166, 22.864], [2.614, 5.358, 20.716], [8.133, 6.977, 20.631], [6.316, 1.626, 18.882], [0.63, 3.037, 19.467], [4.276, 4.91, 12.14], [2.096, 7.336, 18.205], [9.156, 4.236, 15.866], [0.827, 9.256, 23.348], [9.576, 8.145, 23.061], [6.072, 0.169, 22.865], [0.824, 0.127, 24.817], [4.327, 4.007, 23.348], [2.573, 5.416, 22.863], [7.852, 9.575, 21.124], [7.633, 1.563, 21.086], [6.077, 6.67, 24.449], [6.071, 5.419, 22.863], [6.016, 0.271, 20.714], [9.745, 7.189, 18.481], [0.869, 9.455, 21.201], [4.327, 0.127, 24.82], [0.078, 2.163, 15.053], [6.078, 8.143, 23.061], [4.2, 1.438, 20.43], [9.564, 5.42, 22.864], [3.823, 1.428, 15.934], [9.043, 5.843, 17.107], [9.576, 2.894, 23.061], [2.577, 1.421, 24.448], [6.528, 0.197, 17.345], [4.326, 5.376, 24.819], [0.94, 1.786, 17.775], [8.113, 4.21, 21.231], [0.908, 6.704, 20.674], [2.321, 9.736, 18.951], [3.372, 5.849, 14.762], [9.66, 9.62, 19.268], [4.275, 6.214, 19.681], [5.994, 1.446, 13.254], [6.066, 4.199, 19.176], [1.561, 6.631, 14.786], [3.631, 2.986, 14.477], [5.894, 4.642, 14.441], [7.796, 9.114, 17.228], [7.159, 10.455, 15.231], [9.393, 1.943, 19.408], [0.652, 7.935, 14.041], [9.503, 4.464, 18.978], [10.414, 9.702, 16.054], [8.658, 8.93, 15.325], [7.986, 8.391, 19.262], [0.067, 1.001, 16.458], [0.665, 6.041, 16.119], [8.075, 2.351, 14.384], [4.3, 4.541, 13.94], [2.43, 4.022, 19.178], [4.943, 7.563, 17.476], [3.278, 8.669, 17.396], [2.064, 0.43, 15.685], [5.365, 5.957, 18.258], [4.579, 4.895, 17.192], [2.178, 9.613, 13.989]]}, "structure_after_r2SCAN": {"cell_angstrom": [10.5, 10.5, 30.0], "elements": "Si O O O O O O Si O Si O O Si O Si Si O O O O O O O Si O Si Si Si O Si O O Si O Si O O O Si Si O O O O O O Si Si O O O O O O Si Si O O O O O Si Si O O O O Si O Si O Si O Hf Hf O Hf Hf Hf O O Hf Hf O O Hf Hf O Hf O O O O O O O Hf O Hf Hf O O O Hf O O O O O O Hf O O Hf O O O Hf O O O Hf O O O Hf O Hf O O O O O O O Hf Hf O Hf Hf O O O O O O O O O O Mo O O O O O O O O Zr Zr Mo O O Mo O O Zr O Mo O Zr", "tags": "0001010101010001011001101010100111000001011010011110001100101100101111101222212122212212112121222111122122112211111112222221122111212121122121111111111111111111111111111111", "positions_angstrom": [[4.192, 7.309, 6.245], [10.113, 2.678, 6.921], [5.676, 0.878, 5.123], [2.574, 6.072, 10.531], [7.445, 2.252, 6.629], [4.433, 0.139, 11.479], [2.158, 2.069, 6.4], [3.669, 9.206, 11.138], [2.629, 6.923, 6.018], [5.291, 0.057, 12.851], [1.363, 6.406, 8.346], [3.266, 8.556, 12.57], [7.486, 5.762, 8.58], [6.693, 7.176, 8.467], [5.198, 10.013, 5.942], [8.807, 0.234, 9.725], [8.448, 8.192, 6.379], [7.972, 5.546, 10.121], [10.322, 7.104, 10.245], [10.499, 6.681, 5.978], [5.989, 3.708, 5.256], [3.609, 3.49, 10.114], [2.268, 9.594, 10.408], [3.377, 1.341, 7.196], [8.878, 9.158, 13.203], [1.363, 6.176, 6.718], [9.632, 3.175, 14.539], [5.959, 2.256, 6.006], [6.294, 9.288, 12.696], [1.162, 3.162, 7.082], [6.44, 9.789, 6.964], [9.366, 6.016, 12.355], [1.055, 6.078, 9.905], [10.353, 0.043, 10.163], [8.837, 1.728, 7.226], [5.156, 6.067, 5.886], [8.263, 9.516, 8.782], [6.666, 4.734, 7.626], [5.213, 7.354, 9.083], [10.61, 4.972, 12.336], [4.788, 8.552, 5.339], [5.03, 10.176, 16.804], [4.964, 5.819, 9.679], [4.737, 2.256, 7.106], [4.246, 0.006, 14.093], [1.644, 3.34, 8.637], [6.424, 5.077, 6.032], [7.786, 9.258, 12.046], [7.941, 0.086, 11.089], [2.871, 8.115, 15.43], [10.11, 3.664, 13.084], [8.926, 6.031, 7.896], [8.643, 1.626, 8.834], [3.774, 10.405, 6.612], [7.123, 1.351, 14.552], [8.884, 6.66, 10.94], [4.245, 7.67, 7.843], [7.83, 5.786, 5.531], [4.754, 8.384, 10.235], [1.404, 4.589, 6.395], [1.414, 5.482, 13.217], [1.208, 0.181, 11.032], [8.938, 6.659, 6.386], [8.978, 0.225, 6.614], [1.137, 10.473, 12.634], [2.813, 1.052, 8.693], [0.511, 4.745, 10.764], [2.491, 2.389, 9.636], [1.726, 1.735, 10.877], [3.842, 5.046, 10.548], [7.916, 7.918, 11.136], [8.029, 9.513, 7.172], [7.694, 6.261, 17.982], [10.088, 1.233, 24.356], [4.84, 9.066, 23.255], [1.342, 7.627, 24.779], [6.589, 1.231, 24.356], [10.038, 5.469, 20.707], [10.088, 6.482, 24.355], [4.837, 9.369, 21.142], [3.09, 7.95, 22.962], [8.338, 9.069, 23.258], [3.09, 6.479, 24.352], [4.57, 3.895, 21.084], [1.336, 5.187, 24.722], [1.339, 3.816, 23.253], [1.276, 8.101, 19.268], [8.334, 5.189, 24.728], [10.009, 0.293, 20.704], [1.571, 1.322, 20.522], [8.34, 2.381, 24.782], [8.986, 6.923, 15.512], [6.59, 2.702, 22.967], [9.277, 1.111, 16.857], [8.34, 7.631, 24.783], [4.838, 7.628, 24.781], [8.338, 3.819, 23.256], [1.282, 4.048, 21.093], [8.225, 2.906, 19.605], [4.873, 2.92, 19.234], [6.739, 9.455, 18.997], [3.089, 2.699, 22.961], [4.837, 2.378, 24.781], [3.138, -0.055, 20.671], [8.334, -0.06, 24.731], [10.077, -0.02, 22.771], [6.277, 1.83, 15.856], [4.062, 2.149, 17.608], [1.342, 2.378, 24.78], [3.085, -0.025, 22.77], [3.112, 5.204, 20.64], [8.787, 6.884, 20.47], [6.762, 1.543, 18.776], [1.145, 2.898, 19.381], [4.385, 4.865, 12.092], [2.566, 7.182, 18.054], [9.406, 4.144, 15.779], [1.34, 9.066, 23.254], [10.088, 7.954, 22.967], [6.584, -0.021, 22.771], [1.336, -0.063, 24.724], [4.839, 3.817, 23.254], [3.086, 5.225, 22.769], [8.352, 9.422, 21.008], [8.116, 1.412, 20.968], [6.589, 6.48, 24.355], [6.583, 5.228, 22.769], [6.504, 0.115, 20.635], [10.248, 7.18, 18.209], [1.377, 9.272, 21.094], [4.84, -0.063, 24.726], [0.399, 2.174, 14.932], [6.59, 7.952, 22.967], [4.697, 1.268, 20.345], [10.077, 5.229, 22.77], [4.207, 1.377, 15.894], [9.449, 5.771, 17.008], [10.089, 2.704, 22.967], [3.089, 1.23, 24.354], [6.945, 0.106, 17.243], [4.839, 5.186, 24.725], [1.331, 1.804, 17.618], [8.593, 4.056, 21.134], [1.408, 6.524, 20.504], [2.821, 9.571, 18.842], [3.652, 5.845, 14.69], [10.169, 9.522, 19.149], [4.739, 6.079, 19.59], [6.221, 1.35, 13.198], [6.566, 4.109, 19.055], [1.832, 6.617, 14.671], [3.975, 2.984, 14.471], [6.212, 4.666, 14.277], [8.26, 9.057, 17.088], [7.515, 10.376, 15.121], [9.903, 1.822, 19.358], [0.811, 7.9, 14.043], [9.99, 4.355, 18.879], [10.805, 9.75, 15.711], [9.038, 8.829, 15.174], [8.494, 8.286, 19.109], [0.434, 1.02, 16.323], [1.013, 5.911, 15.996], [8.377, 2.252, 14.218], [4.589, 4.535, 13.885], [2.935, 3.892, 19.111], [5.411, 7.442, 17.382], [3.75, 8.514, 17.275], [2.384, 0.512, 15.649], [5.834, 5.826, 18.179], [5.053, 4.794, 17.08], [2.274, 9.657, 14.038]]}, "run_times": ["melt and quench of 2 cells with the learned potential PET-MAD, 64 runs (172 atoms): 2,144 to 6,633 s each on 4 vCPUs (AMD EPYC, Intel Xeon).", "r²SCAN relaxation, 127 runs (172 atoms): 118 to 975 s each on 16 vCPUs (AMD EPYC, Intel Xeon).", "HSE06 single point, 4 runs (172 atoms): 532 to 841 s each on 16 vCPUs (AMD EPYC)."]}